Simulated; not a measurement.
{"formula": "CaFeSn(PO4)3", "space_group": "R3c", "property": "altermagnetism and spin splitting", "method": {"name": "r²SCAN+U (U = 2.5 eV on Fe)", "program": "dft", "known_error": "Its classing of a given order agreed with a second analysis for all 137 antiferromagnets in our tests, and r²SCAN overstated the largest splitting by 40% in the one metal that we set against photoemission (Yang et al., arXiv:2405.12575)."}, "notes": ["In the calculated order, spins are opposed in all of the Fe–Fe pairs at 6.19 Å and in none at 8.64 Å. The real crystal's pattern can be another.", "The remaining notes are on the crystal's structure and ground state.", "In our tests on oxides, the gap in r²SCAN with a U missed measured ones by 0.5 eV on average, and was about as often too wide as too narrow.", "r²SCAN+U can choose the wrong magnetic order, or give one to a crystal that really has none."], "values": {"is_altermagnet": true, "largest_spin_moment_within_a_sphere_μB": 4.05, "wave_type": "g", "mean_splitting_in_the_top_1_eV_of_filled_states_eV": 0.009, "mean_splitting_in_the_bottom_1_eV_of_empty_states_eV": 0.001, "largest_splitting_in_those_filled_states_eV": 0.089, "is_clearly_below_other_sorts_of_order": true, "best_other_order_less_best_altermagnet_meV_per_magnetic_atom": 5.7}, "structure": {"cell": {"a": 8.639, "c": 21.997}, "sites": [["Ca", "6a", 0, 0, -0.0001], ["Fe", "6a", 0, 0, 0.1445], ["Sn", "6a", 0, 0, 0.35], ["P", "18b", 0.0013, 0.2936, 0.246], ["O", "18b", 0.0072, 0.1973, 0.1894], ["O", "18b", 0.0172, 0.184, 0.9134], ["O", "18b", 0.1423, 0.4566, 0.9719], ["O", "18b", 0.1686, 0.4789, 0.2472]], "relaxed_in": "r²SCAN+U (U = 2.5 eV on Fe)", "starting_structure": "a calculated one from the Materials Project"}, "ground_state": {"method": "r²SCAN+U", "program": "dft", "energy_above_hull_meV_per_atom": 0, "magnetic_order": "antiferromagnetic"}, "notes_on_the_results": {"notes": ["It is an altermagnet, of g-wave type. No translation or inversion takes one spin's atoms to the other's, but a glide reflection does. So the two spins' bands are split, with a sign that changes across four surfaces through Γ. Of the orders that were searched, the best that isn't an altermagnet lies 5.7 meV per Fe higher. That compares the best order of each sort on the structure and k-points of the search's rougher runs, and so leaves out what each gains by relaxing. An order that alternates from cell to cell is no altermagnet. For each of the 3 distinct ways to double the cell, the one that is most like this order was also run, with no atom moved from this order's own relaxed structure. The lowest of those, which alternates across the (012) planes, lies 5.7 meV per Fe higher. The energy that is given for the best other order counts the lowest of the doubled cells too.", "The splittings leave out spin–orbit coupling, and are between each band and the same band of the other spin at its k-point. A mean splitting is over a mesh of 251 k-points that is skewed to keep off the planes where symmetry allows no splitting. The largest splitting found in the top 1 eV of the filled states is 0.089 eV, between −1.02 and −0.93 eV from the valence top, at a point near k = (0.14, 0.51, 0.23). Bands are paired in order of energy, which understates a splitting where they cross. Here k is in the reciprocal axes of the conventional cell."]}, "run_times": {"this_property": ["r²SCAN+U single point with band energies (36 atoms, 108 k-points, bands at 125 k-points, spin-polarised): 2.8 min on 16 vCPUs (AMD EPYC).", "r²SCAN+U single point, 4 runs (spin-polarised): from 28 s (36 atoms, 4×4×4 k-mesh) to 63 s (72 atoms, 32 k-points) on 16 vCPUs (AMD EPYC), summing to 2.9 min.", "Together these used 92 vCPU-minutes."]}}